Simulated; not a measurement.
{"series": "A molecule breaks one of a surface atom's bonds (the etchant: HCl; the surface: amorphous SiO₂ with 4.1 OH per nm²; the site: 1; the bond: to *O (a back bond); the atom's end groups: Cl; the atom's bonds to the solid: 3)", "what_changes": "the proton's relay", "about": "These values are gathered from the members' own records, and the series may have further members that aren't given here. A pair of members is compared in the methods that have both. The methods disagree on it if two put it in opposite orders, each by more than any stated margin, and it's otherwise too close to tell if one is within that margin. Signs are counted likewise. A percentage is null where the mean size is within the margin. Agreement between methods doesn't show that they're right.", "quantities": [{"quantity": "the barrier from the lowest earlier minimum on the surface to the saddle, in eV", "methods_and_checks": ["Plane-wave PAW DFT on slabs in VASP 6.6.1, with no zero-point terms. A learned potential proposed the structures, r²SCAN+rVV10 converged them, and any other method is a single point on those. Where 17 saddles from the same search were set against experiments, mostly for small molecules on silicon and metals, r²SCAN+rVV10's energy from the gas was off by 0.38 eV on average (70% of their mean size), and too low in 16. Against seven measured activation energies of eliminations from silanes, halodisilanes and germanes in the gas, r²SCAN+rVV10 with zero-point terms was off by 0.18 eV on average (8%), and missed our mark on the changes between like reactions (0.28 eV off, or about 100% of their mean size). On those molecules ωB97M-V (7%) and CCSD(T) (5%) met our marks. The highest step of one atom's removal didn't predict the measured activation energies of eight whole etches of Si and SiO₂, and missed our mark. Three of those, all by halogens or their atoms, had a stage for which no path to a stable product was found, and the other five were off by 0.8 eV on average (about 80%). These checks, and any counts of repeated searches, are from calculations in our DFT code, another code. The quickest 26 of 28 steps that were searched afresh in both codes had the same sort of outcome, though in one a search found only a part of the path. Their r²SCAN+rVV10 barriers and other energies differed by a mean 0.018 eV (under 2%), and by at most 0.05 eV but for two reaction energies (0.13 and 0.28 eV), whose searches probably found different products. The other 2 weren't compared. RPBE has no dispersion term, so can put a state that dispersion binds, as it does a large adsorbed molecule, far too high. The methods' agreement is therefore also counted without it. A value “on a cluster” is a hybrid's on the slab, corrected to the named method on a cluster that is cut from it, and so isn't independent of that hybrid's."], "members": [{"member": "H₂O", "note": "Its own record lists a doubt.", "r²SCAN+rVV10": 1.14, "CCSD(T) on a cluster": 1.3, "HSE06-D3(BJ)": 1.17, "rev-vdW-DF2": 1.03, "RPBE": 1.35, "ωB97M-V on a cluster": 1.19}, {"member": "none", "note": "Its own record lists a doubt.", "r²SCAN+rVV10": 1.32, "CCSD(T) on a cluster": 1.55, "HSE06-D3(BJ)": 1.34, "rev-vdW-DF2": 1.24, "RPBE": 1.41, "ωB97M-V on a cluster": 1.42}], "agreement": {"margin": 0.03, "all methods but CCSD(T) on a cluster and RPBE and ωB97M-V on a cluster": {"on_each_member's_sign": {"agree": 2, "disagree": 0}, "on_each_pair's_order": {"agree": 1, "disagree": 0}}, "all methods": {"on_each_member's_sign": {"agree": 2, "disagree": 0}, "on_each_pair's_order": {"agree": 1, "disagree": 0}}, "HSE06-D3(BJ) against r²SCAN+rVV10": {"on_each_member's_sign": {"agree": 2, "disagree": 0}, "on_each_pair's_order": {"agree": 1, "disagree": 0}, "mean_difference": 0.025, "mean_absolute_difference_as_percent_of_the_mean_size": 2.0, "mean_absolute_difference_in_changes_between_members_as_percent_of_their_mean_size": 5.6}, "rev-vdW-DF2 against r²SCAN+rVV10": {"on_each_member's_sign": {"agree": 2, "disagree": 0}, "on_each_pair's_order": {"agree": 1, "disagree": 0}, "mean_difference": -0.095, "mean_absolute_difference_as_percent_of_the_mean_size": 7.7, "mean_absolute_difference_in_changes_between_members_as_percent_of_their_mean_size": 16.7}, "CCSD(T) on a cluster against r²SCAN+rVV10": {"on_each_member's_sign": {"agree": 2, "disagree": 0}, "on_each_pair's_order": {"agree": 1, "disagree": 0}, "mean_difference": 0.195, "mean_absolute_difference_as_percent_of_the_mean_size": 15.9, "mean_absolute_difference_in_changes_between_members_as_percent_of_their_mean_size": 38.9}, "RPBE against r²SCAN+rVV10": {"on_each_member's_sign": {"agree": 2, "disagree": 0}, "on_each_pair's_order": {"agree": 1, "disagree": 0}, "mean_difference": 0.15, "mean_absolute_difference_as_percent_of_the_mean_size": 12.2, "mean_absolute_difference_in_changes_between_members_as_percent_of_their_mean_size": 66.7}, "ωB97M-V on a cluster against r²SCAN+rVV10": {"on_each_member's_sign": {"agree": 2, "disagree": 0}, "on_each_pair's_order": {"agree": 1, "disagree": 0}, "mean_difference": 0.075, "mean_absolute_difference_as_percent_of_the_mean_size": 6.1, "mean_absolute_difference_in_changes_between_members_as_percent_of_their_mean_size": 27.8}}}, {"quantity": "the largest rise on the whole way from the reactants to the products, any desorption included, in eV", "methods_and_checks": ["Plane-wave PAW DFT on slabs in VASP 6.6.1, with no zero-point terms. A learned potential proposed the structures, r²SCAN+rVV10 converged them, and any other method is a single point on those. Where 17 saddles from the same search were set against experiments, mostly for small molecules on silicon and metals, r²SCAN+rVV10's energy from the gas was off by 0.38 eV on average (70% of their mean size), and too low in 16. Against seven measured activation energies of eliminations from silanes, halodisilanes and germanes in the gas, r²SCAN+rVV10 with zero-point terms was off by 0.18 eV on average (8%), and missed our mark on the changes between like reactions (0.28 eV off, or about 100% of their mean size). On those molecules ωB97M-V (7%) and CCSD(T) (5%) met our marks. The highest step of one atom's removal didn't predict the measured activation energies of eight whole etches of Si and SiO₂, and missed our mark. Three of those, all by halogens or their atoms, had a stage for which no path to a stable product was found, and the other five were off by 0.8 eV on average (about 80%). These checks, and any counts of repeated searches, are from calculations in our DFT code, another code. The quickest 26 of 28 steps that were searched afresh in both codes had the same sort of outcome, though in one a search found only a part of the path. Their r²SCAN+rVV10 barriers and other energies differed by a mean 0.018 eV (under 2%), and by at most 0.05 eV but for two reaction energies (0.13 and 0.28 eV), whose searches probably found different products. The other 2 weren't compared. RPBE has no dispersion term, so can put a state that dispersion binds, as it does a large adsorbed molecule, far too high. The methods' agreement is therefore also counted without it. A value “on a cluster” is a hybrid's on the slab, corrected to the named method on a cluster that is cut from it, and so isn't independent of that hybrid's."], "members": [{"member": "H₂O", "note": "Its own record lists a doubt.", "r²SCAN+rVV10": 1.14, "CCSD(T) on a cluster": 1.3, "HSE06-D3(BJ)": 1.17, "rev-vdW-DF2": 1.03, "RPBE": 1.35, "ωB97M-V on a cluster": 1.19}, {"member": "none", "note": "Its own record lists a doubt.", "r²SCAN+rVV10": 1.32, "CCSD(T) on a cluster": 1.55, "HSE06-D3(BJ)": 1.34, "rev-vdW-DF2": 1.24, "RPBE": 1.41, "ωB97M-V on a cluster": 1.42}], "agreement": {"margin": 0.03, "all methods but CCSD(T) on a cluster and RPBE and ωB97M-V on a cluster": {"on_each_member's_sign": {"agree": 2, "disagree": 0}, "on_each_pair's_order": {"agree": 1, "disagree": 0}}, "all methods": {"on_each_member's_sign": {"agree": 2, "disagree": 0}, "on_each_pair's_order": {"agree": 1, "disagree": 0}}, "HSE06-D3(BJ) against r²SCAN+rVV10": {"on_each_member's_sign": {"agree": 2, "disagree": 0}, "on_each_pair's_order": {"agree": 1, "disagree": 0}, "mean_difference": 0.025, "mean_absolute_difference_as_percent_of_the_mean_size": 2.0, "mean_absolute_difference_in_changes_between_members_as_percent_of_their_mean_size": 5.6}, "rev-vdW-DF2 against r²SCAN+rVV10": {"on_each_member's_sign": {"agree": 2, "disagree": 0}, "on_each_pair's_order": {"agree": 1, "disagree": 0}, "mean_difference": -0.095, "mean_absolute_difference_as_percent_of_the_mean_size": 7.7, "mean_absolute_difference_in_changes_between_members_as_percent_of_their_mean_size": 16.7}, "CCSD(T) on a cluster against r²SCAN+rVV10": {"on_each_member's_sign": {"agree": 2, "disagree": 0}, "on_each_pair's_order": {"agree": 1, "disagree": 0}, "mean_difference": 0.195, "mean_absolute_difference_as_percent_of_the_mean_size": 15.9, "mean_absolute_difference_in_changes_between_members_as_percent_of_their_mean_size": 38.9}, "RPBE against r²SCAN+rVV10": {"on_each_member's_sign": {"agree": 2, "disagree": 0}, "on_each_pair's_order": {"agree": 1, "disagree": 0}, "mean_difference": 0.15, "mean_absolute_difference_as_percent_of_the_mean_size": 12.2, "mean_absolute_difference_in_changes_between_members_as_percent_of_their_mean_size": 66.7}, "ωB97M-V on a cluster against r²SCAN+rVV10": {"on_each_member's_sign": {"agree": 2, "disagree": 0}, "on_each_pair's_order": {"agree": 1, "disagree": 0}, "mean_difference": 0.075, "mean_absolute_difference_as_percent_of_the_mean_size": 6.1, "mean_absolute_difference_in_changes_between_members_as_percent_of_their_mean_size": 27.8}}}, {"quantity": "the saddle's energy from the gas, in eV", "methods_and_checks": ["Plane-wave PAW DFT on slabs in VASP 6.6.1, with no zero-point terms. A learned potential proposed the structures, r²SCAN+rVV10 converged them, and any other method is a single point on those. Where 17 saddles from the same search were set against experiments, mostly for small molecules on silicon and metals, r²SCAN+rVV10's energy from the gas was off by 0.38 eV on average (70% of their mean size), and too low in 16. Against seven measured activation energies of eliminations from silanes, halodisilanes and germanes in the gas, r²SCAN+rVV10 with zero-point terms was off by 0.18 eV on average (8%), and missed our mark on the changes between like reactions (0.28 eV off, or about 100% of their mean size). On those molecules ωB97M-V (7%) and CCSD(T) (5%) met our marks. The highest step of one atom's removal didn't predict the measured activation energies of eight whole etches of Si and SiO₂, and missed our mark. Three of those, all by halogens or their atoms, had a stage for which no path to a stable product was found, and the other five were off by 0.8 eV on average (about 80%). These checks, and any counts of repeated searches, are from calculations in our DFT code, another code. The quickest 26 of 28 steps that were searched afresh in both codes had the same sort of outcome, though in one a search found only a part of the path. Their r²SCAN+rVV10 barriers and other energies differed by a mean 0.018 eV (under 2%), and by at most 0.05 eV but for two reaction energies (0.13 and 0.28 eV), whose searches probably found different products. The other 2 weren't compared. RPBE has no dispersion term, so can put a state that dispersion binds, as it does a large adsorbed molecule, far too high. The methods' agreement is therefore also counted without it. A value “on a cluster” is a hybrid's on the slab, corrected to the named method on a cluster that is cut from it, and so isn't independent of that hybrid's."], "members": [{"member": "H₂O", "note": "Its own record lists a doubt.", "r²SCAN+rVV10": 0.0, "CCSD(T) on a cluster": 0.42, "HSE06-D3(BJ)": 0.13, "rev-vdW-DF2": -0.01, "RPBE": 1.07, "ωB97M-V on a cluster": 0.25}, {"member": "none", "note": "Its own record lists a doubt.", "r²SCAN+rVV10": 0.86, "CCSD(T) on a cluster": 1.1, "HSE06-D3(BJ)": 0.88, "rev-vdW-DF2": 0.8, "RPBE": 1.3, "ωB97M-V on a cluster": 0.97}], "agreement": {"margin": 0.03, "all methods but CCSD(T) on a cluster and RPBE and ωB97M-V on a cluster": {"on_each_member's_sign": {"agree": 1, "disagree": 0, "too_close_to_tell": 1}, "on_each_pair's_order": {"agree": 1, "disagree": 0}}, "all methods": {"on_each_member's_sign": {"agree": 1, "disagree": 0, "too_close_to_tell": 1}, "on_each_pair's_order": {"agree": 1, "disagree": 0}}, "HSE06-D3(BJ) against r²SCAN+rVV10": {"on_each_member's_sign": {"agree": 1, "disagree": 0, "too_close_to_tell": 1}, "on_each_pair's_order": {"agree": 1, "disagree": 0}, "mean_difference": 0.075, "mean_absolute_difference_as_percent_of_the_mean_size": 17.4, "mean_absolute_difference_in_changes_between_members_as_percent_of_their_mean_size": 12.8}, "rev-vdW-DF2 against r²SCAN+rVV10": {"on_each_member's_sign": {"agree": 1, "disagree": 0, "too_close_to_tell": 1}, "on_each_pair's_order": {"agree": 1, "disagree": 0}, "mean_difference": -0.035, "mean_absolute_difference_as_percent_of_the_mean_size": 8.1, "mean_absolute_difference_in_changes_between_members_as_percent_of_their_mean_size": 5.8}, "CCSD(T) on a cluster against r²SCAN+rVV10": {"on_each_member's_sign": {"agree": 1, "disagree": 0, "too_close_to_tell": 1}, "on_each_pair's_order": {"agree": 1, "disagree": 0}, "mean_difference": 0.33, "mean_absolute_difference_as_percent_of_the_mean_size": 76.7, "mean_absolute_difference_in_changes_between_members_as_percent_of_their_mean_size": 20.9}, "RPBE against r²SCAN+rVV10": {"on_each_member's_sign": {"agree": 1, "disagree": 0, "too_close_to_tell": 1}, "on_each_pair's_order": {"agree": 1, "disagree": 0}, "mean_difference": 0.755, "mean_absolute_difference_as_percent_of_the_mean_size": 175.6, "mean_absolute_difference_in_changes_between_members_as_percent_of_their_mean_size": 73.3}, "ωB97M-V on a cluster against r²SCAN+rVV10": {"on_each_member's_sign": {"agree": 1, "disagree": 0, "too_close_to_tell": 1}, "on_each_pair's_order": {"agree": 1, "disagree": 0}, "mean_difference": 0.18, "mean_absolute_difference_as_percent_of_the_mean_size": 41.9, "mean_absolute_difference_in_changes_between_members_as_percent_of_their_mean_size": 16.3}}}, {"quantity": "the adsorption energy, in eV", "methods_and_checks": ["Plane-wave PAW DFT on slabs in VASP 6.6.1, with no zero-point terms. A learned potential proposed the structures, r²SCAN+rVV10 converged them, and any other method is a single point on those. Where 17 saddles from the same search were set against experiments, mostly for small molecules on silicon and metals, r²SCAN+rVV10's energy from the gas was off by 0.38 eV on average (70% of their mean size), and too low in 16. Against seven measured activation energies of eliminations from silanes, halodisilanes and germanes in the gas, r²SCAN+rVV10 with zero-point terms was off by 0.18 eV on average (8%), and missed our mark on the changes between like reactions (0.28 eV off, or about 100% of their mean size). On those molecules ωB97M-V (7%) and CCSD(T) (5%) met our marks. The highest step of one atom's removal didn't predict the measured activation energies of eight whole etches of Si and SiO₂, and missed our mark. Three of those, all by halogens or their atoms, had a stage for which no path to a stable product was found, and the other five were off by 0.8 eV on average (about 80%). These checks, and any counts of repeated searches, are from calculations in our DFT code, another code. The quickest 26 of 28 steps that were searched afresh in both codes had the same sort of outcome, though in one a search found only a part of the path. Their r²SCAN+rVV10 barriers and other energies differed by a mean 0.018 eV (under 2%), and by at most 0.05 eV but for two reaction energies (0.13 and 0.28 eV), whose searches probably found different products. The other 2 weren't compared. RPBE has no dispersion term, so can put a state that dispersion binds, as it does a large adsorbed molecule, far too high. The methods' agreement is therefore also counted without it. A value “on a cluster” is a hybrid's on the slab, corrected to the named method on a cluster that is cut from it, and so isn't independent of that hybrid's."], "members": [{"member": "H₂O", "note": "Its own record lists a doubt.", "r²SCAN+rVV10": -1.14, "CCSD(T) on a cluster": -0.88, "HSE06-D3(BJ)": -1.04, "rev-vdW-DF2": -1.05, "RPBE": -0.28, "ωB97M-V on a cluster": -0.94}, {"member": "none", "note": "Its own record lists a doubt.", "r²SCAN+rVV10": -0.46, "CCSD(T) on a cluster": -0.44, "HSE06-D3(BJ)": -0.46, "rev-vdW-DF2": -0.43, "RPBE": -0.12, "ωB97M-V on a cluster": -0.45}], "agreement": {"margin": 0.03, "all methods but CCSD(T) on a cluster and RPBE and ωB97M-V on a cluster": {"on_each_member's_sign": {"agree": 2, "disagree": 0}, "on_each_pair's_order": {"agree": 1, "disagree": 0}}, "all methods": {"on_each_member's_sign": {"agree": 2, "disagree": 0}, "on_each_pair's_order": {"agree": 1, "disagree": 0}}, "HSE06-D3(BJ) against r²SCAN+rVV10": {"on_each_member's_sign": {"agree": 2, "disagree": 0}, "on_each_pair's_order": {"agree": 1, "disagree": 0}, "mean_difference": 0.05, "mean_absolute_difference_as_percent_of_the_mean_size": 6.2, "mean_absolute_difference_in_changes_between_members_as_percent_of_their_mean_size": 14.7}, "rev-vdW-DF2 against r²SCAN+rVV10": {"on_each_member's_sign": {"agree": 2, "disagree": 0}, "on_each_pair's_order": {"agree": 1, "disagree": 0}, "mean_difference": 0.06, "mean_absolute_difference_as_percent_of_the_mean_size": 7.5, "mean_absolute_difference_in_changes_between_members_as_percent_of_their_mean_size": 8.8}, "CCSD(T) on a cluster against r²SCAN+rVV10": {"on_each_member's_sign": {"agree": 2, "disagree": 0}, "on_each_pair's_order": {"agree": 1, "disagree": 0}, "mean_difference": 0.14, "mean_absolute_difference_as_percent_of_the_mean_size": 17.5, "mean_absolute_difference_in_changes_between_members_as_percent_of_their_mean_size": 35.3}, "RPBE against r²SCAN+rVV10": {"on_each_member's_sign": {"agree": 2, "disagree": 0}, "on_each_pair's_order": {"agree": 1, "disagree": 0}, "mean_difference": 0.6, "mean_absolute_difference_as_percent_of_the_mean_size": 75.0, "mean_absolute_difference_in_changes_between_members_as_percent_of_their_mean_size": 76.5}, "ωB97M-V on a cluster against r²SCAN+rVV10": {"on_each_member's_sign": {"agree": 2, "disagree": 0}, "on_each_pair's_order": {"agree": 1, "disagree": 0}, "mean_difference": 0.105, "mean_absolute_difference_as_percent_of_the_mean_size": 13.1, "mean_absolute_difference_in_changes_between_members_as_percent_of_their_mean_size": 27.9}}}, {"quantity": "the reaction energy, in eV", "methods_and_checks": ["Plane-wave PAW DFT on slabs in VASP 6.6.1, with no zero-point terms. A learned potential proposed the structures, r²SCAN+rVV10 converged them, and any other method is a single point on those. Where 17 saddles from the same search were set against experiments, mostly for small molecules on silicon and metals, r²SCAN+rVV10's energy from the gas was off by 0.38 eV on average (70% of their mean size), and too low in 16. Against seven measured activation energies of eliminations from silanes, halodisilanes and germanes in the gas, r²SCAN+rVV10 with zero-point terms was off by 0.18 eV on average (8%), and missed our mark on the changes between like reactions (0.28 eV off, or about 100% of their mean size). On those molecules ωB97M-V (7%) and CCSD(T) (5%) met our marks. The highest step of one atom's removal didn't predict the measured activation energies of eight whole etches of Si and SiO₂, and missed our mark. Three of those, all by halogens or their atoms, had a stage for which no path to a stable product was found, and the other five were off by 0.8 eV on average (about 80%). These checks, and any counts of repeated searches, are from calculations in our DFT code, another code. The quickest 26 of 28 steps that were searched afresh in both codes had the same sort of outcome, though in one a search found only a part of the path. Their r²SCAN+rVV10 barriers and other energies differed by a mean 0.018 eV (under 2%), and by at most 0.05 eV but for two reaction energies (0.13 and 0.28 eV), whose searches probably found different products. The other 2 weren't compared. RPBE has no dispersion term, so can put a state that dispersion binds, as it does a large adsorbed molecule, far too high. The methods' agreement is therefore also counted without it. A value “on a cluster” is a hybrid's on the slab, corrected to the named method on a cluster that is cut from it, and so isn't independent of that hybrid's. A relay comes back unchanged, so it can't change this energy. Any differences here only show which forms of the surface and the product each case's search found."], "members": [{"member": "H₂O", "note": "Its own record lists a doubt. It's to the lowest product found. The path's own is -0.89 eV in r²SCAN+rVV10.", "r²SCAN+rVV10": -0.95, "HSE06-D3(BJ)": -0.98, "rev-vdW-DF2": -0.93, "RPBE": -0.96}, {"member": "none", "note": "Its own record lists a doubt. It's to the lowest product found. The path's own is -0.63 eV in r²SCAN+rVV10.", "r²SCAN+rVV10": -0.99, "HSE06-D3(BJ)": -1.07, "rev-vdW-DF2": -1.01, "RPBE": -1.14}], "agreement": {"margin": 0.03, "all methods but RPBE": {"on_each_member's_sign": {"agree": 2, "disagree": 0}, "on_each_pair's_order": {"agree": 1, "disagree": 0}}, "all methods": {"on_each_member's_sign": {"agree": 2, "disagree": 0}, "on_each_pair's_order": {"agree": 1, "disagree": 0}}, "HSE06-D3(BJ) against r²SCAN+rVV10": {"on_each_member's_sign": {"agree": 2, "disagree": 0}, "on_each_pair's_order": {"agree": 1, "disagree": 0}, "mean_difference": -0.055, "mean_absolute_difference_as_percent_of_the_mean_size": 5.7, "mean_absolute_difference_in_changes_between_members_as_percent_of_their_mean_size": 125.0}, "rev-vdW-DF2 against r²SCAN+rVV10": {"on_each_member's_sign": {"agree": 2, "disagree": 0}, "on_each_pair's_order": {"agree": 1, "disagree": 0}, "mean_difference": 0.0, "mean_absolute_difference_as_percent_of_the_mean_size": 2.1, "mean_absolute_difference_in_changes_between_members_as_percent_of_their_mean_size": 100.0}, "RPBE against r²SCAN+rVV10": {"on_each_member's_sign": {"agree": 2, "disagree": 0}, "on_each_pair's_order": {"agree": 1, "disagree": 0}, "mean_difference": -0.08, "mean_absolute_difference_as_percent_of_the_mean_size": 8.2, "mean_absolute_difference_in_changes_between_members_as_percent_of_their_mean_size": 350.0}}}]}